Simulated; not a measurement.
{"formula": "LiBa3N", "space_group": "P6_3/mmc", "property": "surface energy and work function", "of": {"face": "(1 0 -1 0)", "termination": "Li, with Ba at 0.28 Å beneath it as cut"}, "method": {"name": "r²SCAN+rVV10 on a slab", "program": "dft", "known_error": "In our r²SCAN tests on four faces of Fe and Ni, work functions were 0.25 to 1.0 eV too low, and Fe's mean surface energy matched measurement; other magnets' are untested."}, "notes": ["The slab was started in the crystal's magnetic order, and no other was tried at the face.", "The surface stress is rough: in our test on one face of a metal, it went from 0.8 to 1.9 N/m with the mesh and the thickness.", "The cut breaks 7.1 Li–Ba (4.12 Å) bonds per nm², for the two new faces together.", "The slab is bare and stoichiometric. A learned potential (PET-OMat) chose its cut and starting positions, from which r²SCAN+rVV10 relaxed it. A reconstruction may have been missed, and no other thickness was tried."], "caution": "Some of these results are doubtful; see the notes after them.", "structure": {"cell": {"a": 8.215, "c": 6.851}, "sites": [["Li", "2c", "1/3", "2/3", 0.25], ["Ba", "6h", 0.8531, 0.7062, 0.25], ["N", "2a", 0, 0, 0]], "relaxed_in": "r²SCAN+rVV10", "starting_structure": "a calculated one from the Materials Project", "slab": {"atoms": 20, "thickness_A": 14.2, "surface_cell": {"a": 6.85, "b": 8.22, "gamma": 90.0}}}, "values": {"surface_energy_J_per_m2": 0.32, "work_function_eV": 2.77, "tensile_surface_stress_averaged_over_directions_N_per_m": 0.0, "outer_atoms_move_out_from_slab_middle_A": {"Li": -0.17}}, "ground_state": {"method": "r²SCAN+rVV10", "program": "dft", "energy_above_hull_meV_per_atom": 0, "magnetic_order": "ferromagnetic", "kind_of_order_is_decided_in_this_method": false}, "notes_on_the_results": {"notes": ["The atoms of so soft a crystal can stay where the learned potential left them, with forces under the limit, so the outer atoms' moves are unsure.", "The remaining notes are on the crystal's structure and ground state.", "The magnetic order is undecided, since a rougher run with opposed spins, which are slight within the atomic spheres, ended near or below parallel spins and wasn't followed up. DFT often gives a metal weak moments that the real one lacks, so this one's may not be real."]}, "run_times": {"this_property": ["The learned potential PET-OMat, first guess at the structure, which DFT may not use (10 atoms): 8 s on 4 vCPUs (AMD EPYC).", "The learned potential PET-OMat, screening and relaxations of candidate slabs, 3 runs (at most 96 atoms): from 50 s (1 face) to 2.8 min (12 faces) on 16 vCPUs, summing to 5.3 min.", "r²SCAN+rVV10 relaxation in a fixed cell, 3 runs (spin-polarised, cell with vacuum): from 2.1 min (30 atoms, 18 k-points, 5 steps) to 11 min (30 atoms, 25 k-points, 7 steps) on 16 vCPUs (AMD EPYC), summing to 15 min.", "r²SCAN+rVV10 relaxation in a fixed cell (60 atoms, 12 k-points, spin-polarised, cell with vacuum, 13 steps): 29 min on 32 vCPUs (AMD EPYC).", "r²SCAN+rVV10 single point, 6 runs (spin-polarised): from 54 s (10 atoms, 512 k-points) to 10 min (30 atoms, 49 k-points, cell with vacuum) on 16 vCPUs (AMD EPYC), summing to 18 min.", "r²SCAN+rVV10 single point, with its SCF unconverged, 2 runs (60 atoms, 24 k-points, spin-polarised, cell with vacuum): 78 min to 2.6 h each on 32 vCPUs (AMD EPYC).", "r²SCAN+rVV10 single point, out of memory (60 atoms, 24 k-points, spin-polarised, cell with vacuum): 9 s on 32 vCPUs (AMD EPYC).", "Together these used 152 vCPU-hours.", "These runs were for 4 cuts of its faces together."]}}